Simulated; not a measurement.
{"formula": "ZrAu4In", "space_group": "Cmmm", "property": "Bader charges", "method": {"name": "r²SCAN, with Bader's analysis of the density", "program": "our DFT code", "known_error": "In our tests on over 100 crystals, our DFT code's and VASP's mean charges of an element differed by 0.01 e in the median, and by about 0.3 e at most, in perchlorates, where our DFT code's match a calculation with all the electrons."}, "notes": ["Sites are numbered by element in the order of the structure's list, and are given only where an element's atoms differ by 0.05 e or more.", "A Bader charge is not an oxidation state: in a salt it's usually smaller, and in an alloy it also counts how the atoms share the space.", "Our own script averages the atoms' charges, and gives any maximum of the density on a bond between two like atoms of a non-metal or metalloid to those atoms.", "Electrons between the atoms, as in an electride, count as an atom's unless the density has a maximum there.", "The values leave out spin–orbit coupling."], "structure": {"cell": {"a": 5.023, "b": 8.871, "c": 5.024}, "sites": [["Zr", "2a", 0, 0, 0], ["Au", "4i", 0, 0.3313, 0], ["Au", "4j", 0, 0.1652, 0.5], ["In", "2c", 0.5, 0, 0.5]], "relaxed_in": "r²SCAN", "starting_structure": "a calculated one from the Alexandria database"}, "values": {"mean_charges_e": {"Zr": 1.83, "Au": -0.67, "In": 0.87}, "charges_of_unlike_sites_e": {"Au1": -0.75, "Au2": -0.6}, "mean_basin_volumes_Å3": {"Zr": 13.3, "Au": 20.8, "In": 15.6}}, "ground_state": {"method": "r²SCAN", "program": "our DFT code", "energy_above_hull_meV_per_atom": 11, "magnetic_order": "none"}, "run_times": {"this_property": ["Our DFT code, r²SCAN single point with Bader charges (6 atoms, 800 k-points): 15 s on 4 vCPUs (AMD EPYC)."]}}